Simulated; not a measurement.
{"material": "PtSn on AlN(0001)", "family": "contacts to nitride semiconductors", "design": {"semiconductor": "AlN", "face": "(0001)", "contact": "PtSn"}, "name": "PtSn on AlN(0001)", "semiconductor": "AlN", "semiconductor_face": "(0001)", "contact": "PtSn", "contact_structure": "relaxed from COD 1539840", "contact_space_group": "P6_3/mmc", "spin": "none, so any magnetic order is left out", "terminating_element": null, "segregated_element": null, "method": "Periodic cells of alternating semiconductor and contact, each with two interfaces and its own orientation of the contact, which takes the strain. The learned potential PET-MAD chose each cell's endings and arrangement. Our DFT code then relaxed all but the semiconductor's middle in r²SCAN (PAW, 480 eV). A barrier joins r²SCAN's Fermi level to the bulk's HSE06 band edges through the electrostatic potential in that middle, with spin–orbit coupling in the valence edge. It is the named face's, and the interface energy is the mean of that face's and the opposite one's. The interface energy is against the bulk semiconductor and the strained contact, whose strain energy is the learned potential's, at the chemical potentials given, which are in the middle of any range that is left free, and against the pure element for any added atoms. That with no reservoir has each cell at the potentials that favour it least, of those that the two crystals allow. A relaxation has settled once its forces are under 0.12 eV/Å and the next step promises under 0.03 eV, or once they are under 0.35 eV/Å and two steps have gained under 0.03 eV.", "check_against_measurements": {"summary": "This method failed its comparison with measurements on such contacts. Against published electron barriers of 13 contacts on GaN and AlN, it was 1.16 eV off (root mean square), though studies of n-type and p-type layers differ by more than that among themselves. Within one study, the difference between two contacts was 1.00 eV off, which is worse than the 0.42 eV of predicting none. AlGaN₂, BN, most compounds and interface energies are unchecked. That comparison came before the search was made to favour stoichiometric faces, and a rerun of most of its cases was still worse than predicting none. The calculated gaps of GaN and AlN are 3.15 and 5.61 eV, against a measured 3.43 (Liu et al., MRS Proceedings) and 6.02 (Physical Review B 82, 075208, 2010). So these values are this method's, and aren't known to be a real contact's.", "properties": {}}, "notes": ["on this polar face the barrier is rough, as the potential's slope in the semiconductor's middle is followed in a straight line to the face", "every interface is clean and at 0 K; the search lets the outer 3 to 4 Å of each crystal mix, which for a reactive metal can take up most or all of the contact, as that may be only 11 Å thick", "the search is short and can miss the lowest arrangement, and the barriers have no image lowering or band bending", "the k-mesh is shifted to leave out the zone's centre, so states at a band's very edge aren't sampled; a negative barrier means that the Fermi level lies in the band, and its size is rough", "VASP supplied the band edges' small steps from the k-mesh to the true extrema, and the spin–orbit shift", "in choosing the cells, any more or less N than a stoichiometric face has was priced at whichever end of the semiconductor's range of chemical potentials favours it least", "the search could add or remove outer atoms, so the element that meets the contact needn't be the one that usually ends this face"], "electron_barrier_eV": 2.94, "hole_barrier_eV": 2.67, "hse06_band_gap_eV": 5.61, "interface_energy_J_per_m2": 2.2, "interface_energy_with_no_reservoir_J_per_m2": 2.33, "values_are": "means over the cells", "cells_without_a_result": 0, "barrier_standard_error_eV": 0.2, "barrier_standard_error_is": "from these cells' scatter", "chemical_potentials_against_the_elements_eV": {"Al": -1.63, "N": -1.63, "Pt": -0.67, "Sn": -0.67}, "cells": [{"contact_face": "(10-10)", "contact_strains_percent": [0.1, -1.8], "area_angstrom2": 66.8, "formula": "Al72N72Pt25Sn24", "electron_barrier_eV": 2.74, "hole_barrier_eV": 2.87, "interface_energy_J_per_m2": 2.19, "rough_electron_barrier_at_the_opposite_face_eV": 3.08, "k_mesh": [6, 2, 1], "largest_force_eV_per_angstrom": 0.01, "relaxation_settled": true, "thickest_mixed_layer_angstrom": 0.0, "contact_atoms": 49, "contact_atoms_over_3.6_angstrom_from_the_semiconductors": 33, "structure_from_the_learned_potential": {"lattice_angstrom": [[0.0, 5.38, 0.0], [-12.424, 0.0, 0.0], [-6.212, 1.739, 37.667]], "species": ["Pt", "Pt", "Pt", "Pt", "Pt", "Pt", "Sn", "Sn", "Sn", "Pt", "Sn", "Sn", "Sn", "N", "N", "N", "N", "N", "N", "N", "N", "Al", "Al", "Al", "Al", "Al", "Al", "Al", "Al", "N", "N", "N", "N", "N", "N", "N", "N", "Al", "Al", "Al", "Al", "Al", "Al", "Al", "Al", "N", "N", "N", "N", "N", "N", "N", "N", "Al", "Al", "Al", "Al", "Al", "Al", "Al", "Al", "N", "N", "N", "N", "N", "N", "N", "N", "Al", "Al", "Al", "Al", "Al", "Al", "Al", "Al", "N", "N", "N", "N", "N", "N", "N", "N", "Al", "Al", "Al", "Al", "Al", "Al", "Al", "Al", "N", "N", "N", "N", "N", "N", "N", "N", "Al", "Al", "Al", "Al", "Al", "Al", "Al", "Al", "N", "N", "N", "N", "N", "N", "N", "N", "Al", "Al", "Al", "Al", "Al", "Al", "Al", "Al", "N", "N", "N", "N", "N", "N", "N", "N", "Al", "Al", "Al", "Al", "Al", "Al", "Al", "Al", "N", "N", "N", "N", "N", "N", "N", "N", "Al", "Al", "Al", "Al", "Al", "Al", "Al", "Al", "Pt", "Pt", "Pt", "Pt", "Pt", "Pt", "Sn", "Sn", "Sn", "Sn", "Sn", "Sn", "Pt", "Pt", "Pt", "Pt", "Pt", "Pt", "Sn", "Sn", "Sn", "Sn", "Sn", "Sn", "Pt", "Pt", "Pt", "Pt", "Pt", "Pt", "Sn", "Sn", "Sn", "Sn", "Sn", "Sn"], "cartesian_positions_angstrom": [[0.005, 4.084, -14.625], [0.004, 1.37, -14.615], [-8.362, 1.352, -14.459], [-4.057, 1.354, -14.464], [-8.363, 4.06, -14.408], [-4.057, 4.063, -14.406], [-6.209, -0.002, -13.168], [-2.594, 0.034, -12.549], [-9.833, 0.03, -12.555], [-12.427, 0.034, -12.267], [-4.769, 2.665, -12.29], [-7.653, 2.668, -12.288], [-0.006, 2.744, -12.059], [-3.092, 5.374, -10.343], [-9.335, 5.373, -10.346], [-6.213, 0.008, -10.285], [-10.96, 2.68, -10.261], [-1.466, 2.68, -10.259], [-4.627, 2.688, -10.2], [-7.798, 2.689, -10.201], [-12.424, 0.003, -10.12], [-3.029, 1.784, -9.707], [-9.397, 1.783, -9.71], [-7.759, 4.533, -9.706], [-4.667, 4.533, -9.706], [-1.55, 4.461, -9.663], [-10.875, 4.46, -9.664], [-6.212, 1.752, -9.644], [-12.424, 1.757, -9.508], [-9.332, 1.787, -7.805], [-3.092, 1.787, -7.803], [-7.774, 4.493, -7.8], [-4.65, 4.493, -7.8], [-1.565, 4.475, -7.761], [-10.859, 4.474, -7.762], [-6.212, 1.802, -7.77], [-0.0, 1.783, -7.666], [-7.777, 2.696, -7.195], [-4.648, 2.696, -7.194], [-9.318, 0.002, -7.172], [-3.106, 0.002, -7.171], [-6.212, 5.377, -7.19], [-10.86, 2.69, -7.144], [-1.564, 2.69, -7.144], [-0.0, 5.353, -7.144], [-9.315, 0.003, -5.278], [-10.862, 2.689, -5.259], [-6.212, 5.376, -5.29], [-7.768, 2.691, -5.293], [-3.109, 5.382, -5.277], [-4.657, 2.691, -5.293], [-0.0, -0.013, -5.258], [-1.562, 2.689, -5.259], [-10.866, 4.482, -4.67], [-0.0, 1.79, -4.678], [-7.764, 4.482, -4.682], [-9.312, 1.793, -4.673], [-4.661, 4.482, -4.682], [-6.212, 1.793, -4.69], [-1.558, 4.482, -4.67], [-3.112, 1.793, -4.673], [-10.871, 4.483, -2.781], [0.0, 1.793, -2.781], [-7.765, 4.483, -2.781], [-9.318, 1.793, -2.781], [-4.659, 4.483, -2.781], [-6.212, 1.793, -2.781], [-1.553, 4.483, -2.781], [-3.106, 1.793, -2.781], [-9.318, 0.0, -2.193], [-10.871, 2.69, -2.193], [-6.212, 5.38, -2.193], [-7.765, 2.69, -2.193], [-3.106, 5.38, -2.193], [-4.659, 2.69, -2.193], [0.0, 0.0, -2.193], [-1.553, 2.69, -2.193], [-9.318, 0.0, -0.294], [-10.871, 2.69, -0.294], [-6.212, 5.38, -0.294], [-7.765, 2.69, -0.294], [-3.106, 5.38, -0.294], [-4.659, 2.69, -0.294], [0.0, 0.0, -0.294], [-1.553, 2.69, -0.294], [-10.871, 4.483, 0.294], [0.0, 1.793, 0.294], [-7.765, 4.483, 0.294], [-9.318, 1.793, 0.294], [-4.659, 4.483, 0.294], [-6.212, 1.793, 0.294], [-1.553, 4.483, 0.294], [-3.106, 1.793, 0.294], [-10.871, 4.483, 2.193], [0.0, 1.793, 2.193], [-7.765, 4.483, 2.193], [-9.318, 1.793, 2.193], [-4.659, 4.483, 2.193], [-6.212, 1.793, 2.193], [-1.553, 4.483, 2.193], [-3.106, 1.793, 2.193], [-9.318, 0.0, 2.781], [-10.871, 2.69, 2.781], [-6.212, 5.38, 2.781], [-7.765, 2.69, 2.781], [-3.106, 5.38, 2.781], [-4.659, 2.69, 2.781], [0.0, 0.0, 2.781], [-1.553, 2.69, 2.781], [-9.316, 0.001, 4.686], [-10.871, 2.688, 4.686], [-6.212, 5.378, 4.688], [-7.766, 2.692, 4.693], [-3.107, 5.38, 4.686], [-4.658, 2.692, 4.693], [-0.0, 0.003, 4.692], [-1.553, 2.688, 4.686], [-10.868, 4.481, 5.259], [-0.0, 1.799, 5.268], [-7.767, 4.488, 5.268], [-9.321, 1.791, 5.265], [-4.657, 4.488, 5.268], [-6.212, 1.79, 5.258], [-1.556, 4.481, 5.259], [-3.103, 1.792, 5.266], [-1.555, 4.478, 7.166], [-10.867, 4.479, 7.166], [-6.211, 1.786, 7.17], [-9.318, 1.79, 7.18], [-3.105, 1.79, 7.182], [0.0, 1.808, 7.186], [-7.769, 4.493, 7.188], [-4.654, 4.492, 7.188], [0.0, 0.0, 7.708], [-7.761, 2.692, 7.717], [-4.662, 2.692, 7.722], [-6.211, 5.379, 7.757], [-3.088, -0.0, 7.761], [-10.861, 2.696, 7.758], [-9.335, 0.0, 7.761], [-1.562, 2.696, 7.759], [-0.001, 0.005, 9.602], [-7.735, 2.691, 9.633], [-4.692, 2.69, 9.64], [-3.047, 5.372, 9.7], [-9.378, 5.373, 9.702], [-10.831, 2.686, 9.698], [-1.592, 2.685, 9.7], [-6.211, 5.373, 9.708], [-0.0, 1.802, 10.225], [-6.216, 1.783, 10.253], [-7.799, 4.488, 10.273], [-4.625, 4.488, 10.278], [-9.263, 1.794, 10.285], [-3.161, 1.792, 10.286], [-10.944, 4.472, 10.338], [-1.481, 4.471, 10.338], [-12.411, 3.179, 12.416], [-12.41, 0.407, 12.394], [-8.275, 0.428, 12.451], [-4.121, 0.426, 12.455], [-8.241, 3.125, 12.441], [-4.152, 3.125, 12.445], [-10.368, 1.794, 13.535], [-2.029, 1.793, 13.536], [-6.197, 1.722, 13.556], [-8.28, 4.437, 14.797], [-4.122, 4.438, 14.801], [-12.413, 4.49, 14.799], [-2.042, 3.113, 15.961], [-6.203, 3.093, 15.952], [-10.363, 3.113, 15.96], [-2.068, 0.432, 15.95], [-6.204, 0.408, 15.964], [-10.337, 0.432, 15.95], [-12.413, 1.755, 17.18], [-4.127, 1.769, 17.158], [-8.276, 1.77, 17.158], [-2.045, 4.46, 18.361], [-6.203, 4.448, 18.363], [-10.36, 4.459, 18.36], [-4.118, 3.109, 19.547], [-8.29, 3.109, 19.548], [-12.416, 3.099, 19.575], [-4.124, 0.421, 19.55], [-8.285, 0.421, 19.548], [-12.417, 0.424, 19.583], [-2.074, 1.754, 20.83], [-6.203, 1.774, 20.743], [-10.332, 1.752, 20.828], [-4.168, 4.46, 21.952], [-8.248, 4.464, 21.952], [-12.421, 4.448, 21.95]]}, "structure_relaxed_in_r2scan": {"lattice_angstrom": [[0.0, 5.38, 0.0], [-12.424, 0.0, 0.0], [-6.204, 1.723, 37.7]], "species": ["Pt", "Pt", "Pt", "Pt", "Pt", "Pt", "Sn", "Sn", "Sn", "Pt", "Sn", "Sn", "Sn", "N", "N", "N", "N", "N", "N", "N", "N", "Al", "Al", "Al", "Al", "Al", "Al", "Al", "Al", "N", "N", "N", "N", "N", "N", "N", "N", "Al", "Al", "Al", "Al", "Al", "Al", "Al", "Al", "N", "N", "N", "N", "N", "N", "N", "N", "Al", "Al", "Al", "Al", "Al", "Al", "Al", "Al", "N", "N", "N", "N", "N", "N", "N", "N", "Al", "Al", "Al", "Al", "Al", "Al", "Al", "Al", "N", "N", "N", "N", "N", "N", "N", "N", "Al", "Al", "Al", "Al", "Al", "Al", "Al", "Al", "N", "N", "N", "N", "N", "N", "N", "N", "Al", "Al", "Al", "Al", "Al", "Al", "Al", "Al", "N", "N", "N", "N", "N", "N", "N", "N", "Al", "Al", "Al", "Al", "Al", "Al", "Al", "Al", "N", "N", "N", "N", "N", "N", "N", "N", "Al", "Al", "Al", "Al", "Al", "Al", "Al", "Al", "N", "N", "N", "N", "N", "N", "N", "N", "Al", "Al", "Al", "Al", "Al", "Al", "Al", "Al", "Pt", "Pt", "Pt", "Pt", "Pt", "Pt", "Sn", "Sn", "Sn", "Sn", "Sn", "Sn", "Pt", "Pt", "Pt", "Pt", "Pt", "Pt", "Sn", "Sn", "Sn", "Sn", "Sn", "Sn", "Pt", "Pt", "Pt", "Pt", "Pt", "Pt", "Sn", "Sn", "Sn", "Sn", "Sn", "Sn"], "cartesian_positions_angstrom": [[0.0, 4.08, -14.625], [0.0, 1.4, -14.6], [-8.373, 1.358, -14.442], [-4.049, 1.358, -14.442], [-8.378, 4.061, -14.417], [-4.044, 4.061, -14.417], [-6.211, 0.004, -13.227], [-2.602, 0.032, -12.54], [-9.821, 0.032, -12.54], [-12.423, 0.034, -12.277], [-4.788, 2.691, -12.289], [-7.637, 2.69, -12.289], [0.0, 2.749, -12.051], [-3.083, 5.376, -10.315], [-9.34, 5.376, -10.315], [-6.212, 0.01, -10.26], [-10.963, 2.684, -10.233], [-1.46, 2.684, -10.233], [-4.622, 2.694, -10.194], [-7.801, 2.694, -10.194], [-12.423, 0.001, -10.08], [-3.025, 1.787, -9.709], [-9.398, 1.787, -9.709], [-7.76, 4.537, -9.703], [-4.663, 4.537, -9.704], [-1.546, 4.464, -9.654], [-10.877, 4.464, -9.654], [-6.212, 1.758, -9.655], [-12.423, 1.752, -9.503], [-9.329, 1.788, -7.79], [-3.094, 1.788, -7.79], [-7.774, 4.492, -7.786], [-4.649, 4.492, -7.786], [-1.566, 4.475, -7.739], [-10.858, 4.475, -7.739], [-6.212, 1.804, -7.765], [0.0, 1.785, -7.65], [-7.775, 2.697, -7.197], [-4.649, 2.697, -7.197], [-9.316, 0.003, -7.172], [-3.107, 0.003, -7.172], [-6.212, 5.379, -7.197], [-10.858, 2.69, -7.144], [-1.566, 2.69, -7.144], [0.0, 5.354, -7.148], [-9.313, 0.004, -5.27], [-10.861, 2.689, -5.252], [-6.212, 5.379, -5.286], [-7.766, 2.692, -5.287], [-3.11, 5.384, -5.27], [-4.657, 2.692, -5.287], [0.0, -0.013, -5.252], [-1.562, 2.689, -5.252], [-10.865, 4.482, -4.676], [0.0, 1.789, -4.684], [-7.762, 4.483, -4.687], [-9.311, 1.794, -4.677], [-4.662, 4.483, -4.687], [-6.212, 1.794, -4.695], [-1.558, 4.482, -4.676], [-3.112, 1.794, -4.677], [-10.871, 4.483, -2.781], [0.0, 1.793, -2.781], [-7.765, 4.483, -2.781], [-9.318, 1.793, -2.781], [-4.659, 4.483, -2.781], [-6.212, 1.793, -2.781], [-1.553, 4.483, -2.781], [-3.106, 1.793, -2.781], [-9.318, 0.0, -2.193], [-10.871, 2.69, -2.193], [-6.212, 5.38, -2.193], [-7.765, 2.69, -2.193], [-3.106, 5.38, -2.193], [-4.659, 2.69, -2.193], [0.0, 0.0, -2.193], [-1.553, 2.69, -2.193], [-9.318, 0.0, -0.294], [-10.871, 2.69, -0.294], [-6.212, 5.38, -0.294], [-7.765, 2.69, -0.294], [-3.106, 5.38, -0.294], [-4.659, 2.69, -0.294], [0.0, 0.0, -0.294], [-1.553, 2.69, -0.294], [-10.871, 4.483, 0.294], [0.0, 1.793, 0.294], [-7.765, 4.483, 0.294], [-9.318, 1.793, 0.294], [-4.659, 4.483, 0.294], [-6.212, 1.793, 0.294], [-1.553, 4.483, 0.294], [-3.106, 1.793, 0.294], [-10.871, 4.483, 2.193], [0.0, 1.793, 2.193], [-7.765, 4.483, 2.193], [-9.318, 1.793, 2.193], [-4.659, 4.483, 2.193], [-6.212, 1.793, 2.193], [-1.553, 4.483, 2.193], [-3.106, 1.793, 2.193], [-9.318, 0.0, 2.781], [-10.871, 2.69, 2.781], [-6.212, 5.38, 2.781], [-7.765, 2.69, 2.781], [-3.106, 5.38, 2.781], [-4.659, 2.69, 2.781], [0.0, 0.0, 2.781], [-1.553, 2.69, 2.781], [-9.318, 0.001, 4.679], [-10.87, 2.689, 4.679], [-6.212, 5.378, 4.681], [-7.765, 2.691, 4.687], [-3.106, 5.38, 4.68], [-4.658, 2.691, 4.687], [-0.0, 0.003, 4.686], [-1.553, 2.689, 4.679], [-10.869, 4.481, 5.266], [-0.0, 1.8, 5.274], [-7.767, 4.488, 5.271], [-9.321, 1.792, 5.27], [-4.657, 4.488, 5.271], [-6.212, 1.789, 5.267], [-1.555, 4.481, 5.266], [-3.103, 1.792, 5.27], [-1.554, 4.478, 7.162], [-10.869, 4.478, 7.162], [-6.212, 1.783, 7.17], [-9.319, 1.791, 7.172], [-3.105, 1.791, 7.173], [0.0, 1.808, 7.18], [-7.77, 4.492, 7.176], [-4.654, 4.492, 7.176], [-0.0, 0.001, 7.727], [-7.765, 2.695, 7.732], [-4.659, 2.694, 7.734], [-6.212, 5.369, 7.775], [-3.09, -0.0, 7.774], [-10.861, 2.694, 7.777], [-9.334, -0.0, 7.774], [-1.562, 2.694, 7.777], [-0.001, 0.003, 9.604], [-7.735, 2.692, 9.625], [-4.691, 2.692, 9.628], [-3.052, 5.371, 9.683], [-9.372, 5.371, 9.684], [-10.831, 2.681, 9.694], [-1.591, 2.681, 9.694], [-6.211, 5.356, 9.703], [0.001, 1.801, 10.25], [-6.214, 1.776, 10.198], [-7.805, 4.485, 10.317], [-4.618, 4.485, 10.319], [-9.26, 1.791, 10.298], [-3.163, 1.791, 10.299], [-10.934, 4.471, 10.342], [-1.491, 4.47, 10.342], [-12.414, 3.179, 12.45], [-12.413, 0.396, 12.423], [-8.301, 0.418, 12.495], [-4.096, 0.416, 12.496], [-8.301, 3.12, 12.478], [-4.096, 3.121, 12.48], [-10.391, 1.779, 13.532], [-2.01, 1.779, 13.535], [-6.198, 1.741, 13.502], [-8.283, 4.438, 14.819], [-4.121, 4.439, 14.822], [-12.414, 4.49, 14.83], [-2.035, 3.107, 15.97], [-6.202, 3.093, 15.939], [-10.368, 3.106, 15.968], [-2.064, 0.424, 15.967], [-6.203, 0.407, 15.965], [-10.34, 0.424, 15.966], [-12.413, 1.75, 17.21], [-4.133, 1.768, 17.163], [-8.272, 1.768, 17.163], [-2.041, 4.455, 18.381], [-6.203, 4.434, 18.374], [-10.365, 4.454, 18.38], [-4.108, 3.101, 19.566], [-8.298, 3.101, 19.566], [-12.415, 3.091, 19.604], [-4.124, 0.423, 19.561], [-8.283, 0.423, 19.561], [-12.414, 0.42, 19.618], [-2.076, 1.748, 20.88], [-6.203, 1.778, 20.801], [-10.33, 1.748, 20.88], [-4.165, 4.453, 21.958], [-8.242, 4.453, 21.958], [-12.415, 4.434, 21.975]]}}, {"contact_face": "(0001)", "contact_strains_percent": [-0.7, -0.7], "area_angstrom2": 58.5, "formula": "Al63N63Pt26Sn24", "electron_barrier_eV": 3.14, "hole_barrier_eV": 2.47, "interface_energy_J_per_m2": 2.2, "rough_electron_barrier_at_the_opposite_face_eV": 3.45, "k_mesh": [4, 4, 1], "largest_force_eV_per_angstrom": 0.08, "relaxation_settled": true, "thickest_mixed_layer_angstrom": 0.0, "contact_atoms": 50, "contact_atoms_over_3.6_angstrom_from_the_semiconductors": 40, "structure_from_the_learned_potential": {"lattice_angstrom": [[-1.553, 8.069, 0.0], [-6.212, -5.38, 0.0], [1.936, 0.065, 40.179]], "species": ["Sn", "Sn", "Sn", "Sn", "Pt", "Pt", "Pt", "Pt", "Pt", "Sn", "Sn", "Sn", "Sn", "N", "N", "N", "N", "N", "N", "N", "Al", "Al", "Al", "Al", "Al", "Al", "Al", "N", "N", "N", "N", "N", "N", "N", "Al", "Al", "Al", "Al", "Al", "Al", "Al", "N", "N", "N", "N", "N", "N", "N", "Al", "Al", "Al", "Al", "Al", "Al", "Al", "N", "N", "N", "N", "N", "N", "N", "Al", "Al", "Al", "Al", "Al", "Al", "Al", "N", "N", "N", "N", "N", "N", "N", "Al", "Al", "Al", "Al", "Al", "Al", "Al", "N", "N", "N", "N", "N", "N", "N", "Al", "Al", "Al", "Al", "Al", "Al", "Al", "N", "N", "N", "N", "N", "N", "N", "Al", "Al", "Al", "Al", "Al", "Al", "Al", "N", "N", "N", "N", "N", "N", "N", "Al", "Al", "Al", "Al", "Al", "Al", "Al", "N", "N", "N", "N", "N", "N", "N", "Al", "Al", "Al", "Al", "Al", "Al", "Al", "Pt", "Pt", "Pt", "Pt", "Pt", "Sn", "Sn", "Sn", "Sn", "Pt", "Pt", "Pt", "Pt", "Sn", "Sn", "Sn", "Sn", "Pt", "Pt", "Pt", "Pt", "Sn", "Sn", "Sn", "Sn", "Pt", "Pt", "Pt", "Pt", "Sn", "Sn", "Sn", "Sn", "Pt", "Pt", "Pt", "Pt"], "cartesian_positions_angstrom": [[-5.454, 1.337, -15.228], [-1.538, -0.02, -15.226], [-2.318, 4.053, -15.224], [-4.656, -2.694, -15.083], [-3.106, 1.79, -13.85], [-3.595, 5.896, -13.688], [-7.07, 2.847, -13.688], [-6.417, -0.681, -13.685], [-4.661, -2.695, -12.44], [-3.536, -0.332, -12.393], [-1.055, 2.482, -12.393], [-4.731, 3.219, -12.393], [-1.554, 6.274, -11.913], [-3.157, -0.02, -10.282], [-1.515, 2.651, -10.284], [-4.649, 2.737, -10.282], [-1.57, 7.961, -10.222], [-3.009, 5.415, -10.222], [-6.295, 0.062, -10.221], [-4.66, -2.694, -10.214], [-3.107, 1.789, -9.722], [-6.172, -3.67, -9.695], [-4.611, 4.553, -9.694], [-4.748, -0.896, -9.694], [-1.586, -0.898, -9.61], [-6.196, 1.816, -9.61], [-1.54, 4.451, -9.61], [-3.106, 1.791, -7.814], [-4.644, 4.493, -7.787], [-6.209, -3.607, -7.788], [-4.677, -0.891, -7.787], [-1.577, -0.888, -7.73], [-6.191, 1.807, -7.73], [-1.55, 4.456, -7.731], [-4.659, -2.691, -7.195], [-4.641, 2.706, -7.17], [-3.13, 0.006, -7.17], [-1.547, 2.664, -7.17], [-6.214, 0.0, -7.164], [-1.554, 8.065, -7.164], [-3.103, 5.378, -7.164], [-4.659, -2.691, -5.288], [-6.212, -0.002, -5.269], [-3.115, 0.004, -5.275], [-4.65, 2.694, -5.275], [0.0, -0.002, -5.269], [-1.553, 2.678, -5.275], [-3.106, 5.379, -5.27], [-6.209, -3.59, -4.679], [-1.554, 4.478, -4.682], [-4.662, -0.9, -4.679], [-6.209, 1.793, -4.682], [-1.556, -0.896, -4.682], [-3.106, 1.792, -4.673], [-4.659, 4.486, -4.679], [-6.212, -3.586, -2.781], [-1.553, 4.483, -2.781], [-4.659, -0.897, -2.781], [-6.212, 1.793, -2.781], [-1.553, -0.897, -2.781], [-3.106, 1.793, -2.781], [-4.659, 4.483, -2.781], [-4.659, -2.69, -2.193], [-6.212, 0.0, -2.193], [-3.106, 0.0, -2.193], [-4.659, 2.69, -2.193], [0.0, 0.0, -2.193], [-1.553, 2.69, -2.193], [-3.106, 5.38, -2.193], [-4.659, -2.69, -0.294], [-6.212, 0.0, -0.294], [-3.106, 0.0, -0.294], [-4.659, 2.69, -0.294], [0.0, 0.0, -0.294], [-1.553, 2.69, -0.294], [-3.106, 5.38, -0.294], [-6.212, -3.586, 0.294], [-1.553, 4.483, 0.294], [-4.659, -0.897, 0.294], [-6.212, 1.793, 0.294], [-1.553, -0.897, 0.294], [-3.106, 1.793, 0.294], [-4.659, 4.483, 0.294], [-6.212, -3.586, 2.193], [-1.553, 4.483, 2.193], [-4.659, -0.897, 2.193], [-6.212, 1.793, 2.193], [-1.553, -0.897, 2.193], [-3.106, 1.793, 2.193], [-4.659, 4.483, 2.193], [-4.659, -2.69, 2.781], [-6.212, 0.0, 2.781], [-3.106, 0.0, 2.781], [-4.659, 2.69, 2.781], [0.0, 0.0, 2.781], [-1.553, 2.69, 2.781], [-3.106, 5.38, 2.781], [-4.66, -2.69, 4.684], [-6.206, -0.0, 4.685], [-3.108, 0.0, 4.684], [-4.662, 2.692, 4.685], [0.004, 0.004, 4.685], [-1.548, 2.685, 4.685], [-3.113, 5.381, 4.688], [-6.204, -3.586, 5.281], [-1.552, 4.484, 5.25], [-4.655, -0.903, 5.275], [-6.212, 1.792, 5.271], [-1.55, -0.888, 5.263], [-3.109, 1.795, 5.261], [-4.669, 4.482, 5.275], [-1.557, 4.488, 7.14], [-3.112, 1.802, 7.163], [-1.545, -0.877, 7.164], [-6.213, 1.783, 7.18], [-4.678, 4.48, 7.193], [-4.647, -0.91, 7.193], [-6.197, -3.581, 7.203], [-3.11, 5.391, 7.704], [-1.557, 2.704, 7.727], [-6.215, -0.02, 7.736], [-3.097, 0.015, 7.749], [-4.664, 2.678, 7.762], [-7.755, 2.69, 7.776], [-4.657, -2.686, 7.82], [-3.134, 5.407, 9.588], [-1.556, 2.734, 9.617], [-6.227, -0.072, 9.64], [-3.082, 0.049, 9.66], [-4.689, 2.654, 9.695], [-7.733, 2.686, 9.708], [-4.645, -2.688, 9.84], [-4.599, 4.45, 10.259], [-1.624, 4.515, 10.272], [-6.226, 1.693, 10.291], [-1.531, -0.9, 10.296], [-6.27, -3.582, 10.307], [-3.071, 1.836, 10.316], [-4.617, -0.834, 10.327], [-3.219, 3.575, 12.307], [-5.34, 0.565, 12.439], [-2.823, -0.617, 12.461], [-1.928, 6.009, 12.524], [-1.152, 1.712, 12.594], [-7.224, 2.772, 13.746], [-6.635, -1.371, 13.756], [-4.286, 5.381, 13.998], [-3.496, 1.496, 14.078], [-4.366, -0.855, 15.256], [-5.134, 3.215, 15.337], [-1.927, 5.843, 15.343], [-1.169, 1.839, 15.406], [-2.731, 3.649, 16.738], [-5.829, 0.959, 16.723], [-1.953, -0.422, 16.67], [-5.061, -3.058, 16.747], [-5.044, 3.205, 18.117], [-1.94, 5.89, 18.108], [-4.26, -0.825, 18.074], [-1.174, 1.843, 18.123], [-4.271, 5.447, 19.481], [-7.377, 2.748, 19.483], [-3.501, 1.406, 19.479], [-6.596, -1.284, 19.475], [-5.053, 3.196, 20.865], [-1.938, 5.886, 20.862], [-4.275, -0.83, 20.849], [-1.169, 1.855, 20.853], [-2.727, 3.65, 22.236], [-5.823, 0.958, 22.262], [-1.94, -0.394, 22.233], [-5.044, -3.069, 22.232], [-5.044, 3.238, 23.628], [-1.984, 5.876, 23.627], [-4.245, -0.865, 23.623], [-1.167, 1.853, 23.574]]}, "structure_relaxed_in_r2scan": {"lattice_angstrom": [[-1.553, 8.069, 0.0], [-6.212, -5.38, 0.0], [1.952, 0.049, 40.149]], "species": ["Sn", "Sn", "Sn", "Sn", "Pt", "Pt", "Pt", "Pt", "Pt", "Sn", "Sn", "Sn", "Sn", "N", "N", "N", "N", "N", "N", "N", "Al", "Al", "Al", "Al", "Al", "Al", "Al", "N", "N", "N", "N", "N", "N", "N", "Al", "Al", "Al", "Al", "Al", "Al", "Al", "N", "N", "N", "N", "N", "N", "N", "Al", "Al", "Al", "Al", "Al", "Al", "Al", "N", "N", "N", "N", "N", "N", "N", "Al", "Al", "Al", "Al", "Al", "Al", "Al", "N", "N", "N", "N", "N", "N", "N", "Al", "Al", "Al", "Al", "Al", "Al", "Al", "N", "N", "N", "N", "N", "N", "N", "Al", "Al", "Al", "Al", "Al", "Al", "Al", "N", "N", "N", "N", "N", "N", "N", "Al", "Al", "Al", "Al", "Al", "Al", "Al", "N", "N", "N", "N", "N", "N", "N", "Al", "Al", "Al", "Al", "Al", "Al", "Al", "N", "N", "N", "N", "N", "N", "N", "Al", "Al", "Al", "Al", "Al", "Al", "Al", "Pt", "Pt", "Pt", "Pt", "Pt", "Sn", "Sn", "Sn", "Sn", "Pt", "Pt", "Pt", "Pt", "Sn", "Sn", "Sn", "Sn", "Pt", "Pt", "Pt", "Pt", "Sn", "Sn", "Sn", "Sn", "Pt", "Pt", "Pt", "Pt", "Sn", "Sn", "Sn", "Sn", "Pt", "Pt", "Pt", "Pt"], "cartesian_positions_angstrom": [[-5.464, 1.33, -15.216], [-1.552, -0.018, -15.238], [-2.337, 4.047, -15.25], [-4.673, -2.686, -15.092], [-3.114, 1.799, -13.842], [-3.637, 5.904, -13.728], [-7.056, 2.916, -13.727], [-6.431, -0.729, -13.717], [-4.657, -2.678, -12.427], [-3.495, -0.334, -12.382], [-1.061, 2.492, -12.383], [-4.765, 3.196, -12.382], [-1.556, 6.269, -11.946], [-3.154, -0.019, -10.269], [-1.511, 2.655, -10.271], [-4.651, 2.743, -10.271], [-1.573, 7.972, -10.206], [-3.01, 5.411, -10.206], [-6.285, 0.066, -10.202], [-4.657, -2.689, -10.171], [-3.106, 1.794, -9.727], [-6.171, -3.663, -9.685], [-4.611, 4.556, -9.685], [-4.745, -0.892, -9.685], [-1.582, -0.899, -9.611], [-6.2, 1.82, -9.61], [-1.535, 4.458, -9.612], [-3.106, 1.793, -7.806], [-4.643, 4.491, -7.769], [-6.211, -3.604, -7.769], [-4.673, -0.888, -7.769], [-1.575, -0.888, -7.72], [-6.193, 1.809, -7.72], [-1.548, 4.458, -7.721], [-4.658, -2.69, -7.198], [-4.641, 2.705, -7.17], [-3.127, 0.008, -7.17], [-1.548, 2.667, -7.171], [-6.212, 0.003, -7.167], [-1.555, 8.067, -7.166], [-3.102, 5.378, -7.166], [-4.658, -2.69, -5.283], [-6.213, -0.0, -5.264], [-3.114, 0.006, -5.269], [-4.649, 2.694, -5.268], [0.001, -0.001, -5.263], [-1.553, 2.679, -5.269], [-3.105, 5.38, -5.264], [-6.208, -3.588, -4.684], [-1.553, 4.479, -4.686], [-4.662, -0.899, -4.684], [-6.208, 1.794, -4.686], [-1.556, -0.894, -4.686], [-3.106, 1.793, -4.676], [-4.659, 4.487, -4.684], [-6.212, -3.586, -2.781], [-1.553, 4.483, -2.781], [-4.659, -0.897, -2.781], [-6.212, 1.793, -2.781], [-1.553, -0.897, -2.781], [-3.106, 1.793, -2.781], [-4.659, 4.483, -2.781], [-4.659, -2.69, -2.193], [-6.212, 0.0, -2.193], [-3.106, 0.0, -2.193], [-4.659, 2.69, -2.193], [0.0, 0.0, -2.193], [-1.553, 2.69, -2.193], [-3.106, 5.38, -2.193], [-4.659, -2.69, -0.294], [-6.212, 0.0, -0.294], [-3.106, 0.0, -0.294], [-4.659, 2.69, -0.294], [0.0, 0.0, -0.294], [-1.553, 2.69, -0.294], [-3.106, 5.38, -0.294], [-6.212, -3.586, 0.294], [-1.553, 4.483, 0.294], [-4.659, -0.897, 0.294], [-6.212, 1.793, 0.294], [-1.553, -0.897, 0.294], [-3.106, 1.793, 0.294], [-4.659, 4.483, 0.294], [-6.212, -3.586, 2.193], [-1.553, 4.483, 2.193], [-4.659, -0.897, 2.193], [-6.212, 1.793, 2.193], [-1.553, -0.897, 2.193], [-3.106, 1.793, 2.193], [-4.659, 4.483, 2.193], [-4.659, -2.69, 2.781], [-6.212, 0.0, 2.781], [-3.106, 0.0, 2.781], [-4.659, 2.69, 2.781], [0.0, 0.0, 2.781], [-1.553, 2.69, 2.781], [-3.106, 5.38, 2.781], [-4.662, -2.692, 4.68], [-6.208, -0.004, 4.681], [-3.11, -0.002, 4.681], [-4.663, 2.69, 4.682], [0.003, 0.002, 4.682], [-1.548, 2.682, 4.682], [-3.113, 5.379, 4.684], [-6.204, -3.588, 5.288], [-1.554, 4.48, 5.256], [-4.658, -0.907, 5.278], [-6.215, 1.788, 5.274], [-1.551, -0.89, 5.265], [-3.109, 1.793, 5.264], [-4.671, 4.482, 5.277], [-1.562, 4.479, 7.142], [-3.112, 1.798, 7.158], [-1.549, -0.881, 7.158], [-6.218, 1.774, 7.175], [-4.681, 4.478, 7.184], [-4.653, -0.916, 7.186], [-6.197, -3.586, 7.204], [-3.113, 5.388, 7.714], [-1.558, 2.694, 7.744], [-6.219, -0.029, 7.75], [-3.104, 0.009, 7.751], [-4.67, 2.677, 7.757], [-7.76, 2.682, 7.786], [-4.655, -2.688, 7.839], [-3.139, 5.407, 9.582], [-1.557, 2.713, 9.631], [-6.237, -0.082, 9.64], [-3.098, 0.046, 9.639], [-4.699, 2.659, 9.662], [-7.743, 2.676, 9.702], [-4.638, -2.686, 9.837], [-4.59, 4.442, 10.269], [-1.635, 4.501, 10.279], [-6.222, 1.696, 10.28], [-1.554, -0.901, 10.303], [-6.253, -3.595, 10.312], [-3.1, 1.828, 10.304], [-4.624, -0.826, 10.344], [-3.241, 3.533, 12.32], [-5.362, 0.682, 12.458], [-2.843, -0.582, 12.494], [-1.998, 5.954, 12.529], [-1.128, 1.737, 12.575], [-7.19, 2.749, 13.646], [-6.625, -1.342, 13.724], [-4.288, 5.377, 14.006], [-3.473, 1.495, 14.128], [-4.371, -0.852, 15.246], [-5.15, 3.215, 15.319], [-1.918, 5.875, 15.354], [-1.128, 1.875, 15.396], [-2.721, 3.666, 16.687], [-5.818, 0.977, 16.729], [-1.946, -0.384, 16.627], [-5.04, -3.04, 16.751], [-5.008, 3.23, 18.101], [-1.933, 5.918, 18.09], [-4.235, -0.784, 18.063], [-1.166, 1.876, 18.113], [-4.253, 5.466, 19.458], [-7.365, 2.769, 19.448], [-3.484, 1.423, 19.466], [-6.584, -1.263, 19.446], [-5.047, 3.21, 20.834], [-1.911, 5.899, 20.836], [-4.265, -0.823, 20.813], [-1.158, 1.865, 20.84], [-2.722, 3.643, 22.195], [-5.813, 0.95, 22.226], [-1.937, -0.399, 22.201], [-5.044, -3.075, 22.209], [-5.042, 3.205, 23.585], [-1.983, 5.858, 23.588], [-4.242, -0.887, 23.584], [-1.176, 1.83, 23.56]]}}], "notes_on_the_results": {"notes": ["the search could add or remove atoms at the chemical potentials given, as if from a reservoir, and the interface energy includes what that gained; had the two crystals been their only source, with pure elements left over, the same cells would give 2.33 J/m², or less if those elements reacted in turn"]}, "run_times": ["structure search with the learned potential PET-MAD, 2 runs (176 to 193 atoms): 1,130 to 1,284 s each on 16 vCPUs (AMD EPYC).", "r²SCAN relaxation in our DFT code, 2 runs (176 to 193 atoms): 307 to 394 s each on 16 vCPUs (AMD EPYC).", "r²SCAN single point in our DFT code (193 atoms): 420 s on 16 vCPUs (AMD EPYC).", "r²SCAN single point in our DFT code (176 atoms): 166 s on 16 vCPUs (AMD EPYC)."]}